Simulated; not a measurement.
{"formula": "Na4HgBr4", "space_group": "I4/m", "property": "effective masses", "method": {"name": "r²SCAN+rVV10 without spin–orbit coupling or phonons, as the bare bands' conductivity masses, averaged over each edge's carriers at 300 K", "program": "The DFT code and BoltzTraP2 26.3.1", "known_error": "We have no test on bands as narrow as its holes', whose masses depend strongly on the functional, and whose real carriers often hop as small polarons, while in our tests the electrons' masses of 12 semiconductors were 8% off HSE06's."}, "notes": ["A carrier's mass is the harmonic mean over directions.", "The distance to the next band is the least at one k-point, among the states within 0.1 eV of the edge.", "Spin–orbit coupling on its heavy atoms can change the masses markedly.", "Coordinates of k are in the reciprocal axes of the conventional cell.", "The remaining notes are on the crystal's structure and ground state.", "The gap in r²SCAN+rVV10 is typically 20 to 30% too narrow, by our tests.", "With spin–orbit coupling a gap in r²SCAN+rVV10 is usually too narrow, so it needn't be nearer the real one than the gap without."], "values": {"electron_mass_mₑ": 0.85, "electron_masses_by_direction_mₑ": {"in the ab plane": 0.79, "along c": 1.0}, "electron_density_of_states_mass_mₑ": 1.3, "effective_density_of_conduction_states_at_300_K_per_cm3": 3.7e+19, "conduction_bottom_at": "zone-boundary point k = (0.5, 0.5, 0)", "distance_to_the_next_conduction_band_eV": 0.75, "hole_mass_mₑ": 5.0, "hole_masses_by_direction_mₑ": {"in the ab plane": 4.6, "along c": 6.1}, "hole_density_of_states_mass_mₑ": 5.2, "effective_density_of_valence_states_at_300_K_per_cm3": 2.9e+20, "valence_top_at": "zone-boundary point k = (1, 0, 0)", "distance_to_the_next_valence_band_eV": 0.21}, "structure": {"cell": {"a": 9.654, "c": 5.798}, "sites": [["Na", "8h", 0.1228, 0.3343, 0], ["Hg", "2a", 0, 0, 0], ["Br", "8h", 0.1781, 0.6252, 0]], "relaxed_in": "r²SCAN+rVV10", "starting_structure": "a calculated one from the Alexandria database"}, "ground_state": {"method": "r²SCAN+rVV10", "program": "dft", "energy_above_hull_meV_per_atom": 109, "magnetic_order": "none"}, "run_times": {"this_property": ["r²SCAN+rVV10 single point with band energies (9 atoms, 32 k-points, bands at 31 k-points): 13 s on 4 vCPUs (Intel Xeon).", "r²SCAN+rVV10 single point with band energies, 4 runs (9 atoms, 32 k-points): from 6 s (bands at 203 k-points) to 18 s (bands at 320 k-points) on 16 vCPUs (Intel Xeon), summing to 44 s.", "BoltzTraP2, band interpolation and Boltzmann transport (9 atoms, 6 bands, 407 irreducible k-points): 4 s on 4 vCPUs (AMD EPYC).", "Together these used 13 vCPU-minutes."]}}